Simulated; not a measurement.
{"formula": "YSc4Sb5", "space_group": "Immm", "property": "optical response and colour of a metal", "method": {"name": "r²SCAN+rVV10", "program": "dft", "known_error": "In our tests on 21 metals, its reflectance near 633 nm missed the measured one by 4 percentage points in the median, but by 19 to 28 in copper, TiN and AuAl₂, and in an earlier test by 38 in VN."}, "notes": ["The spectrum is that of independent particles, without local fields or spin–orbit coupling. The free electrons' damping isn't calculated, but taken as 0.1 eV. The transitions between bands are smeared by 0.1 eV, and their lifetimes, which would smooth peaks and dips, are left out.", "A reflectance is a flat surface's at normal incidence, and the colour is that of its mirror reflection in daylight. They and ε are means over polarisations. The film is free-standing and has that mean ε, and the sunlight is AM1.5G. The sphere is far smaller than the wavelength, and a value for a range is a mean over photon energy.", "The lowest plasmon is taken as the first energy at which ε₁ rises through zero with an ε₂ under 2, or under 5 if that zero is sharp. The strongest peak of energy loss can lie far higher. Over 8 eV ε₁ often grazes zero, so the plasmon can be many eV wide, and another zero could have counted. Its energy hasn't been tested against measurement."], "structure": {"cell": {"a": 4.19, "b": 5.945, "c": 20.922}, "sites": [["Y", "2a", 0, 0, 0], ["Sc", "4i", 0, 0, 0.2029], ["Sc", "4i", 0, 0, 0.3997], ["Sb", "2d", 0.5, 0, 0.5], ["Sb", "4j", 0.5, 0, 0.1059], ["Sb", "4j", 0.5, 0, 0.301]], "relaxed_in": "r²SCAN+rVV10", "starting_structure": "a calculated one from the Alexandria database"}, "values": {"unscreened_plasma_energy_of_free_electrons_eV": 2.6, "polarisation_of_plasmon_and_onset": "none, as they are those of the mean ε", "lowest_plasmon_eV": 15.46, "interband_onset_eV": null, "reflectance_percent": {"450 nm": 43, "550 nm": 43, "633 nm": 44, "650 nm": 44}, "permittivity_at_633_nm": {"ε1": 7.8, "ε2": 15}, "interband_ε2": {"0.5 eV": 4.1, "0.75 eV": 2.9, "1 eV": 13, "1.25 eV": 17, "1.5 eV": 17, "2 eV": 15, "3 eV": 14, "5 eV": 8.0}, "colour_CIELAB": {"L*": 72, "a*": 1, "b*": 0, "C*": 1}, "sunlight_absorbed_by_an_opaque_piece_percent": 56, "daylight_through_a_10_nm_film_percent": 30, "width_of_hyperbolic_range_eV": 0.0, "absorption_of_a_small_sphere_in_water_um2_per_um3": {"400 to 700 nm": 13, "700 to 1350 nm": 4.4}, "mean_interband_ε2_from_800_to_2500_nm": 11}, "ground_state": {"method": "r²SCAN+rVV10", "program": "dft", "energy_above_hull_meV_per_atom": 14, "magnetic_order": "none"}, "notes_on_the_results": {"notes": ["The mean ε₁ first rises through zero at 0.59 eV, but with an ε₂ of 5.6 that is too damped to count as a plasmon. The lowest zero that is sharp, or has little loss, is the plasmon at 15.46 eV.", "Up to 8 eV, the mean ε₂ of the transitions between bands has a local peak of 17 at 1.4 eV. It is already over 1 at 0.3 eV, the lowest energy that is looked at, so no onset is given. A clear window, in which it stays under 1 just above the plasmon, is looked for only where the plasmon lies under 5 eV.", "Between 0.5 and 5 eV, a small sphere of it in water absorbs with its most prominent peak at 0.56 eV, where its cross-section for each volume is 9.1 μm² per μm³ and ε is −2.5 + 6.2i. By 5 eV that cross-section has risen further, to 59. The sphere's plasmon needs ε₁ near −3.5 and a small ε₂.", "From 4.53 eV to 4.73 eV, ε₁ is negative for one polarisation and positive for another, and that is the widest of several such stretches. But to count as hyperbolic it has to be larger in size than ε₂ in both, and no such range is 0.05 eV wide. Within that stretch it comes nearest at 4.64 eV, where ε is −1.2 + 8.5i along a, 0.11 + 8.6i along b and −0.49 + 9.0i along c."]}, "run_times": {"this_property": ["r²SCAN+rVV10 single point with independent-particle optics (10 atoms, 288 k-points, 144-point k-mesh for the optics, 164 bands, k·p interpolation between the k-points): 27 s on 16 vCPUs (AMD EPYC)."]}}